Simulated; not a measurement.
{"material": "amorphous SiO₂/largely crystalline HfO₂ with an oxide layer of 50% Nb and 50% Tl", "family": "dipole layers between amorphous silica and largely crystalline hafnia", "design": {"dopant": "Nb", "codopant": "Tl", "share": 50}, "added_cations_1e14_per_cm2": {"Nb": 3.63, "Tl": 3.63}, "method": "Learned potentials made this structure. NEP89 quenched the two films, and PET-MAD relaxed them, and then, with every mass set to 25 u, melted the middle of the stack at 5000 K, held it at 3200 K for 4.5 ps, cooled it to 1400 K in 9 ps and then to 100 K, and relaxed it. r²SCAN at 500 eV (PAW, Γ point, dipole correction) then relaxed it for up to 12 steps, towards 0.12 eV/Å. Atoms tagged 0 stayed where the potentials put them, and those tagged 2 moved as one body. The undoped stacks' and crystalline oxides' values were calculated beforehand in the DFT code, with the same PAW files. A threshold shift is the vacuum step of a blank, which is the same stack with a layer of HfO₂, less this stack's.", "check_against_measurements": "This method missed its check: for six elements, differences between mean shifts were 0.32 V off, where 0.25 was allowed and predicting no change gives 0.44. That supports a large change's direction, and not its size. The other quantities are unchecked. No measured shift was compared for Nb. No measured shift was compared for Tl.", "limits": "There is no silicon channel, gate metal or fixed charge, and the layer was put at the interface by hand. The potentials have no explicit long-range electrostatics. PET-MAD's energies favour large dipoles more than r²SCAN's do, so it probably exaggerates differences between layers. The slab's free faces can set its gap. The melt's height is fixed by an assumed volume for each oxide, which the added thickness mostly repeats.", "note": "This is one small glass. Its step scatters from glass to glass by 0.6 to 1.2 V, depending on the layer, so only the mean of many is a prediction. A state's shares are as the DFT code divides it among the atoms, and another division would give other shares.", "zero_of_the_shifts": "The blank only adds HfO₂ to HfO₂, which should shift nothing, yet its vacuum step lies 0.26 ± 0.05 V from that of the stack with no layer, for an unknown cause. So the zero of these shifts is unsure by about that much, and those from the blank were mostly more negative than the measured ones.", "threshold_shift_of_all_cells_V": {"mean": -0.577, "standard_error": 0.077, "cells": 125, "mean_from_the_stack_with_no_layer": -0.313}, "r2SCAN": {"vacuum_step_hafnia_less_silica_eV": -1.049, "slab_gap_eV": 3.231, "highest_filled_state_shares": {"Si": 0.04, "O": 0.7, "Hf": 0.0, "Nb": 0.0, "Tl": 0.26}, "lowest_empty_state_shares": {"Si": 0.02, "O": 0.3, "Hf": 0.01, "Nb": 0.64, "Tl": 0.03}, "threshold_shift_V": -1.256, "largest_force_left_eV_per_angstrom": 0.348, "dopants": {"Nb": {"effective_coordination_number": 4.62, "oxygen_bond_angstrom": 1.908, "share_of_its_oxygens_on_Si": 0.53, "share_of_its_oxygens_on_Hf": 0.35}, "Tl": {"effective_coordination_number": 3.98, "oxygen_bond_angstrom": 2.674, "share_of_its_oxygens_on_Si": 0.53, "share_of_its_oxygens_on_Hf": 0.47}}, "Si_O_Si_bridges": 42, "oxygens_on_one_Si": 12, "O_O_bonds": 0}, "structure_from_the_learned_potentials": {"cell_angstrom": [10.5, 10.5, 30.0], "elements": "Si O Si Si Si O O Si O O Si O O O O O Si O Si O O O O Si O Si Si O O O O Si O O O Si Si Si O O O Si Si Si Si O Si O O O O O O Si O O Si O O O O O O O O O Si O O Si O O Hf Hf O O O O Hf O Hf O O O O O O O Hf O O O O Hf Hf O O O Hf Hf O O Hf Hf O O O Hf O O O O O O O Hf Hf O Hf O O O O O O O O Hf O Hf O Hf Hf O O Hf O Hf O Hf O Hf Hf O O O O O Nb Tl Nb O Nb O Tl O O Tl O O Tl Nb O O", "tags": "00010100000110000111010101100011010000111011011010101100001101001110101121222121112211121121222212212221221122112221221111221112121121122122111111111111111111111111", "positions_angstrom": [[4.517, 4.554, 6.422], [3.075, 4.313, 7.116], [4.161, 9.939, 6.439], [6.838, 1.472, 12.059], [8.043, 7.101, 6.505], [4.329, 0.389, 10.388], [4.951, 3.144, 5.766], [3.866, 0.668, 8.92], [1.1, 3.578, 8.782], [8.564, 9.489, 8.871], [5.426, 1.963, 6.783], [7.504, 0.918, 10.648], [0.22, 2.303, 12.733], [9.339, 2.092, 8.51], [1.422, 2.11, 6.675], [8.844, 5.83, 5.908], [1.598, 0.598, 7.256], [5.477, 9.596, 15.025], [3.945, 1.026, 11.842], [8.385, 9.124, 11.569], [9.036, 8.365, 6.567], [3.779, 5.776, 11.499], [6.899, 2.22, 7.348], [7.615, 4.372, 13.016], [2.257, 0.732, 8.734], [5.397, 6.208, 11.471], [8.648, 10.24, 10.381], [7.51, 6.721, 8.003], [4.508, 1.939, 8.137], [8.569, 0.456, 6.614], [0.204, 8.066, 14.33], [8.23, 9.7, 13.112], [5.689, 4.797, 7.529], [1.71, 7.382, 12.238], [2.621, 10.382, 6.22], [6.006, 6.187, 8.301], [9.541, 4.578, 6.624], [8.461, 1.982, 7.129], [8.141, 8.617, 14.286], [5.744, 6.186, 9.886], [10.093, 0.429, 10.82], [9.264, 9.726, 7.404], [2.407, 5.917, 12.425], [1.432, 8.536, 13.389], [1.624, 3.633, 7.229], [2.639, 1.871, 11.844], [0.145, 0.691, 12.36], [5.227, 0.574, 5.968], [6.513, 5.182, 12.098], [0.638, 4.596, 6.365], [1.308, 4.739, 12.1], [5.017, 7.252, 7.581], [9.45, 0.237, 13.388], [0.639, 5.116, 16.956], [9.304, 4.631, 8.258], [4.519, 5.859, 5.431], [5.155, 7.275, 5.954], [0.322, 10.137, 7.448], [6.934, 0.198, 13.081], [4.094, 10.214, 12.789], [6.736, 7.377, 5.57], [7.534, 3.742, 16.977], [4.384, 8.617, 5.533], [4.37, 9.854, 8.079], [10.016, 8.939, 16.911], [9.833, 3.611, 10.69], [10.45, 3.815, 12.175], [8.979, 3.137, 6.107], [2.807, 8.483, 14.3], [10.008, 3.449, 9.143], [3.023, 5.768, 13.88], [9.248, 4.659, 12.905], [3.658, 2.79, 23.048], [0.136, 8.726, 18.966], [8.901, 1.379, 22.563], [3.66, 1.418, 24.523], [1.911, 3.908, 22.746], [5.12, 7.125, 14.992], [0.159, 2.793, 23.044], [7.158, 2.627, 20.932], [5.34, 1.532, 20.431], [3.692, 5.398, 20.151], [5.406, 1.379, 22.562], [3.656, 6.677, 24.494], [10.14, 6.188, 16.269], [1.557, 10.182, 19.327], [5.461, 8.094, 18.958], [1.913, 9.164, 22.734], [5.351, 6.463, 20.309], [8.929, 4.916, 19.01], [7.158, 4.238, 24.567], [8.872, 7.599, 18.907], [3.655, 4.235, 24.569], [0.161, 8.048, 23.015], [5.406, 5.386, 24.132], [8.907, 3.905, 22.752], [9.26, 10.091, 19.561], [3.664, 9.474, 24.553], [8.911, 0.123, 24.14], [5.487, 8.427, 16.727], [5.406, 3.906, 22.757], [0.16, 4.238, 24.561], [7.161, 8.044, 23.019], [1.926, 6.272, 20.342], [0.158, 6.678, 24.486], [5.404, 6.633, 22.54], [3.655, 2.565, 20.978], [8.896, 6.292, 20.472], [5.416, 9.162, 22.737], [1.91, 6.637, 22.536], [1.893, 7.71, 18.841], [5.678, 2.486, 18.754], [7.156, 1.42, 24.524], [0.162, 9.475, 24.553], [0.16, 1.419, 24.514], [8.695, 1.233, 20.505], [3.662, 8.045, 23.016], [7.156, 6.678, 24.495], [7.166, 3.862, 19.097], [4.122, 9.751, 17.366], [7.594, 2.785, 12.627], [0.242, 5.073, 20.805], [8.902, 6.634, 22.537], [7.165, 9.474, 24.558], [7.21, 7.773, 20.91], [2.006, 5.016, 16.112], [0.124, 2.197, 20.873], [1.91, 5.386, 24.125], [7.231, 4.732, 14.532], [7.156, 2.791, 23.05], [0.14, 7.738, 20.812], [7.402, 9.012, 19.248], [8.908, 5.385, 24.127], [7.532, 6.991, 16.307], [6.891, 0.144, 20.318], [5.413, 0.123, 24.141], [1.914, 1.381, 22.561], [0.045, 3.659, 19.27], [8.911, 9.163, 22.735], [1.914, 0.124, 24.139], [4.866, 4.571, 15.987], [2.096, 1.361, 20.393], [3.434, 9.021, 19.088], [3.635, 7.852, 20.859], [1.076, 5.369, 18.504], [0.031, 3.615, 17.057], [1.253, 10.024, 12.729], [5.297, 1.947, 12.065], [3.64, 5.93, 15.703], [3.419, 3.569, 10.219], [6.703, 5.226, 16.35], [5.426, 7.643, 12.24], [4.629, 8.681, 13.704], [1.764, 2.558, 18.889], [2.174, 2.212, 16.538], [6.999, 5.264, 20.621], [7.027, 9.536, 17.381], [8.973, 1.826, 16.192], [6.122, 5.495, 18.221], [3.881, 0.172, 20.15], [5.499, 1.385, 16.429], [9.316, 7.812, 15.681], [3.828, 7.072, 17.129], [8.834, 2.409, 18.933]]}, "structure_after_r2SCAN": {"cell_angstrom": [10.5, 10.5, 30.0], "elements": "Si O Si Si Si O O Si O O Si O O O O O Si O Si O O O O Si O Si Si O O O O Si O O O Si Si Si O O O Si Si Si Si O Si O O O O O O Si O O Si O O O O O O O O O Si O O Si O O Hf Hf O O O O Hf O Hf O O O O O O O Hf O O O O Hf Hf O O O Hf Hf O O Hf Hf O O O Hf O O O O O O O Hf Hf O Hf O O O O O O O O Hf O Hf O Hf Hf O O Hf O Hf O Hf O Hf Hf O O O O O Nb Tl Nb O Nb O Tl O O Tl O O Tl Nb O O", "tags": "00010100000110000111010101100011010000111011011010101100001101001110101121222121112211121121222212212221221122112221221111221112121121122122111111111111111111111111", "positions_angstrom": [[4.517, 4.554, 6.422], [3.075, 4.313, 7.116], [4.161, 9.939, 6.439], [6.965, 1.324, 12.098], [8.043, 7.101, 6.505], [4.33, 0.422, 10.387], [4.951, 3.144, 5.766], [3.866, 0.668, 8.92], [1.1, 3.578, 8.782], [8.564, 9.489, 8.871], [5.426, 1.963, 6.783], [7.508, 0.745, 10.66], [0.319, 2.19, 12.639], [9.339, 2.092, 8.51], [1.422, 2.11, 6.675], [8.844, 5.83, 5.908], [1.598, 0.598, 7.256], [5.304, 9.493, 15.23], [4.094, 0.92, 11.923], [8.496, 9.013, 11.6], [9.036, 8.365, 6.567], [3.938, 5.578, 11.782], [6.899, 2.22, 7.348], [7.744, 4.204, 12.933], [2.257, 0.732, 8.734], [5.527, 6.083, 11.526], [8.689, 10.13, 10.403], [7.51, 6.721, 8.003], [4.508, 1.939, 8.137], [8.569, 0.456, 6.614], [0.311, 8.035, 14.201], [8.375, 9.568, 13.159], [5.689, 4.797, 7.529], [1.827, 7.259, 12.132], [2.621, 10.382, 6.22], [6.006, 6.187, 8.301], [9.541, 4.578, 6.624], [8.461, 1.982, 7.129], [8.248, 8.487, 14.325], [5.694, 6.165, 9.894], [10.126, 0.348, 10.789], [9.264, 9.726, 7.404], [2.452, 5.794, 12.483], [1.536, 8.443, 13.25], [1.624, 3.633, 7.229], [2.826, 1.817, 12.09], [0.228, 0.577, 12.312], [5.227, 0.574, 5.968], [6.714, 5.037, 11.956], [0.638, 4.596, 6.365], [1.409, 4.607, 12.022], [5.017, 7.252, 7.581], [9.615, 0.096, 13.405], [0.688, 4.88, 17.056], [9.304, 4.631, 8.258], [4.519, 5.859, 5.431], [5.155, 7.275, 5.954], [0.322, 10.137, 7.448], [7.093, 0.09, 13.167], [4.337, 10.033, 12.732], [6.736, 7.377, 5.57], [7.255, 3.547, 16.959], [4.384, 8.617, 5.533], [4.37, 9.854, 8.079], [9.875, 8.719, 17.012], [9.842, 3.586, 10.688], [10.53, 3.713, 12.149], [8.979, 3.137, 6.107], [2.888, 8.419, 14.179], [10.008, 3.449, 9.143], [2.662, 5.702, 14.064], [9.37, 4.552, 12.94], [3.18, 2.72, 23.198], [-0.317, 8.653, 19.108], [8.424, 1.309, 22.713], [3.182, 1.348, 24.673], [1.433, 3.838, 22.896], [5.048, 6.953, 15.211], [-0.318, 2.723, 23.194], [6.711, 2.621, 21.045], [4.897, 1.58, 20.533], [3.269, 5.353, 20.364], [4.929, 1.309, 22.712], [3.178, 6.607, 24.644], [10.671, 6.14, 16.174], [1.088, 10.083, 19.581], [4.926, 8.002, 19.148], [1.436, 9.094, 22.884], [4.852, 6.474, 20.574], [8.533, 4.863, 19.11], [6.681, 4.168, 24.717], [8.431, 7.529, 19.076], [3.177, 4.165, 24.719], [-0.316, 7.978, 23.165], [4.929, 5.316, 24.282], [8.429, 3.835, 22.902], [8.782, 10.036, 19.68], [3.187, 9.404, 24.703], [8.434, 0.053, 24.29], [4.939, 8.28, 16.926], [4.929, 3.836, 22.907], [-0.317, 4.168, 24.711], [6.684, 7.974, 23.169], [1.477, 6.204, 20.484], [-0.32, 6.608, 24.636], [4.926, 6.563, 22.69], [3.183, 2.529, 21.125], [8.454, 6.214, 20.597], [4.938, 9.092, 22.887], [1.433, 6.567, 22.686], [1.444, 7.632, 18.994], [5.24, 2.494, 18.816], [6.678, 1.35, 24.674], [-0.315, 9.405, 24.703], [-0.317, 1.349, 24.664], [8.225, 1.211, 20.615], [3.185, 7.975, 23.166], [6.678, 6.608, 24.645], [6.751, 3.856, 19.02], [3.547, 9.56, 17.474], [7.8, 2.636, 12.507], [-0.208, 5.021, 20.892], [8.425, 6.564, 22.687], [6.688, 9.404, 24.708], [6.733, 7.722, 21.077], [2.111, 4.355, 16.416], [-0.349, 2.174, 21.005], [1.432, 5.316, 24.275], [7.22, 4.431, 14.413], [6.678, 2.721, 23.2], [-0.324, 7.658, 20.964], [6.947, 8.938, 19.414], [8.43, 5.315, 24.277], [8.005, 6.525, 16.095], [6.406, 0.146, 20.361], [4.936, 0.053, 24.291], [1.437, 1.311, 22.711], [-0.367, 3.599, 19.34], [8.433, 9.093, 22.885], [1.436, 0.054, 24.289], [4.858, 4.326, 15.72], [1.639, 1.301, 20.556], [2.945, 8.995, 19.29], [3.136, 7.826, 21.047], [0.886, 5.186, 18.65], [-0.295, 3.597, 17.152], [1.377, 9.916, 12.552], [5.446, 1.826, 12.141], [3.49, 5.565, 15.783], [3.408, 3.471, 10.356], [6.685, 5.11, 16.171], [5.604, 7.458, 12.375], [4.734, 8.549, 13.8], [1.291, 2.382, 18.99], [1.704, 1.727, 16.701], [6.471, 5.253, 20.528], [6.605, 9.172, 17.523], [8.722, 1.664, 16.35], [5.972, 5.529, 17.888], [3.454, 0.197, 20.21], [5.129, 1.517, 16.385], [9.514, 7.594, 15.617], [3.414, 6.767, 17.145], [8.395, 2.348, 19.012]]}, "run_times": ["melt and quench of 2 cells with the learned potential PET-MAD, 64 runs (164 atoms): 2,164 to 11,485 s each on 4 vCPUs (AMD EPYC, Intel Xeon).", "r²SCAN relaxation, 126 runs (164 atoms): 118 to 1,470 s each on 16 vCPUs (AMD EPYC, Intel Xeon).", "HSE06 single point, 4 runs (164 atoms): 446 to 1,003 s each on 16 vCPUs (AMD EPYC, Intel Xeon)."]}